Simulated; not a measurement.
{"subject": "Diffusion of one Ge adatom on bare WC(0001), ending in W", "series": ["Adatoms on bare WC(0001), ending in W, in which the adatom changes", "Ge adatoms on bare faces of compounds and semiconductors, in which the substrate changes"], "substrate": "The cell has W₄₈C₃₆ and one adatom, in 10.07 × 10.07 Å at 120°, and is 24.0 Å high. The slab was cut from the bulk crystal, with 7 atomic layers, and W outermost on both sides. The lowest 3 are held at the bulk's places. Its lattice constants are r²SCAN+rVV10's. The clean slab was relaxed in each semilocal method, also from one random shake, which found nothing lower by over 0.02 eV.", "method": {"r²SCAN+rVV10": "Plane-wave PAW in the DFT code, with a cutoff of 450 eV (the middle of a smooth one), 3 × 3 k-points centred on Γ, Gaussian smearing of 0.15 eV extrapolated to zero, and a dipole correction. Spin is collinear, with a free moment. Each site and saddle is converged to 0.03 eV/Å on DFT's own forces, and each saddle's DFT curvature along its path is negative or nearly zero, unless a doubt says otherwise. Forces had an SCF tolerance of 1e-6 eV an atom, which is looser than the default. Each energy had the default, and the program's search for lower electronic states.", "rev-vdW-DF2": "Converged in the same way in the same cell, with a cutoff of 420 eV. Its points began at r²SCAN+rVV10's, and it had no search of its own for other sites or paths.", "RPBE": "Converged in the same way in the same cell, with a cutoff of 420 eV. Its points began at r²SCAN+rVV10's, and it had no search of its own for other sites or paths.", "search": "The learned potential PET-MAD-S v1.6.0, corrected to this case's 14 r²SCAN+rVV10 points, proposed the structures. From 6 unlike places it found 1 site and traced 2 paths between sites. Exchange with the surface's atoms isn't covered. Every energy here is DFT's, but which sites a saddle joins, and the stability of each point in other directions, rest on that corrected potential.", "left_out": "The energies have no zero-point or thermal part, and no spin–orbit coupling. The cell is neutral, and the surface has no defects but those named."}, "known_errors": ["Against 87 measured barriers on flat faces, mostly of metals, r²SCAN+rVV10's median error is 26% (0.08 eV), more often too high than too low, which misses our mark of 20%. Between cases that share an adatom or a substrate and differ by over 0.1 eV, it has the right order in 169 of 186 pairs, with a mean error of 47% of the mean difference. The measurements have errors too, and those of different laboratories sometimes differ severalfold. Only 9 of them aren't on metals (Ge(001), Si(001), TiO2(110), graphene), and there the median error is 31% (0.09 eV), or 26% in PBEsol.", "Against 26 measured adsorption energies of metal atoms, nearly all on metals, r²SCAN+rVV10's median error is 26% (0.53 eV; always guessing the measured median gives 15%), and it binds too strongly in 21. That misses our mark of 10%.", "A harder search from other starts, begun on another potential, was made for 19 random cases of this sort (4 slower ones, on the less symmetric faces above all, had not ended, and may do worse). It changed 1 of 18 barriers by over 0.03 eV (+0.12 eV), and 3 more had a value in only one of the searches. Rearranged structures are only met by chance, and it met one over 0.1 eV below the usual search's lowest in 4 of those cases. In one its lowest site was 0.1 eV (3%) lower.", "Thicker or wider slabs of this sort weren't tried with an adatom."], "meanings": "An adsorption energy is from the clean slab and the free atom, and is negative where the atom binds. A barrier for hopping is the highest saddle on the lowest route that was found from the adatom's lowest site to a copy of it, less that site's energy. A structure counts as rearranged, and not as a site, if an atom of the slab has left its place, or if the adatom lies over 2 Å below where it would touch the slab from above (by covalent radii).", "energies_eV": {"barrier for hopping, in the easiest direction": {"r²SCAN+rVV10": 0.308, "rev-vdW-DF2": 0.363, "RPBE": 0.336}, "adsorption energy": {"r²SCAN+rVV10": -4.714, "rev-vdW-DF2": -4.576, "RPBE": -3.963}}, "agreement_between_methods": ["The barrier for hopping spans 0.055 eV among these 3 methods, or 16% of their mean size.", "The adsorption energy spans 0.751 eV among these 3 methods, or 17% of their mean size.", "They agree on the sign of each energy that more than one of them gives."], "rates_per_second": {"about": "At 25, 100, 250 and 400 °C, for crossing one copy of that saddle from the site that its barrier counts from, by transition-state theory with no tunnelling or recrossing. Every method takes r²SCAN+rVV10's prefactors, which treat the adatom alone, on a held slab, as a quantum harmonic oscillator. The prefactors haven't been checked against measurements, and an error of 0.1 eV in a barrier changes a rate 49-fold at 25 °C and 5.6-fold at 400 °C.", "hopping, in the easiest direction": {"prefactor": "2.5e12, 2.5e12, 2.5e12, 2.5e12 (from vibrations of 1.8, 4.3 and 6.0 THz at the site, and 3.3 and 5.8 THz across the saddle)", "r²SCAN+rVV10": "1.6e7, 1.7e8, 2.7e9, 1.2e10", "rev-vdW-DF2": "1.8e6, 3.1e7, 7.9e8, 4.7e9", "RPBE": "5.2e6, 7.2e7, 1.4e9, 7.5e9", "fastest_over_slowest": "8.5, 5.5, 3.4, 2.6"}}, "routes_in_r²SCAN+rVV10": {"barrier for hopping, in the easiest direction": "Routes of this height span the whole plane. On the corrected potential one of them has 2 moves, of 1.9 and 1.0 Å, and advances by (0.0, 2.9) Å."}, "sites_and_saddles_in_r²SCAN+rVV10": {"lowest site": {"nearest_neighbours_A": "2 W at 2.52, 1 W at 3.02", "height_over_the_clean_slab's_outermost_atom_A": 2.02, "most_displaced_atom_of_the_slab": "W, by 0.09 Å", "adatom's_Bader_charge_e": -0.32, "adatom's_Hirshfeld_moment_muB": 0.0, "change_in_the_work_function_eV": 0.16, "atoms_around_the_adatom_A": "Ge 0.00 0.00 0.00; W 1.19 -1.00 -1.99; W -1.46 0.53 -1.99; W 1.13 1.96 -2.00; C 0.28 0.48 -3.34; W -1.40 -2.42 -2.01; C 0.28 -2.42 -3.38; C -2.23 -0.97 -3.38; W 3.64 0.49 -2.03; W -1.40 3.40 -2.03"}, "saddle of the hop": {"energy_over_the_lowest_site_eV": 0.308, "nearest_neighbours_A": "1 W at 2.51, 2 W at 2.78", "height_over_the_clean_slab's_outermost_atom_A": 2.08, "most_displaced_atom_of_the_slab": "W, by 0.06 Å", "adatom's_Bader_charge_e": -0.3, "adatom's_Hirshfeld_moment_muB": 0.28, "cell's_moment_muB": 0.94, "change_in_the_work_function_eV": -0.02, "adatom's_rough_share_of_the_motion_along_the_path": 0.9, "atoms_around_the_adatom_A": "Ge 0.00 0.00 0.00; W -0.72 1.25 -2.06; W 1.84 -0.28 -2.06; W -0.67 -1.74 -2.06; C -1.53 -0.26 -3.42; C 0.99 1.19 -3.42; W 1.83 2.67 -2.08; W -3.22 -0.25 -2.08; C 0.99 -1.71 -3.44"}}, "clean_surface": {"work_function_eV": {"r²SCAN+rVV10": 5.18, "rev-vdW-DF2": 5.11, "RPBE": 4.81}, "top_layer's_d_band_centre_from_the_Fermi_level_eV": {"r²SCAN+rVV10": {"W": 0.45}}}, "free_atom": {"moment_muB": {"r²SCAN+rVV10": 2.0, "rev-vdW-DF2": 2.0, "RPBE": 2.0}}, "run_times": ["r²SCAN+rVV10 relaxation of a clean slab (84 atoms): 477 s on 16 vCPUs (Intel Xeon).", "search for sites and paths on the learned potential PET-MAD-S v1.6.0 (85 atoms): 90 s on 8 vCPUs (AMD EPYC).", "r²SCAN+rVV10 single points that steer the search in the DFT code, 2 runs (85 atoms): 13 to 18 s each on one H100.", "search for sites and paths on the learned potential PET-MAD-S v1.6.0, corrected to the DFT points so far, 3 runs (85 atoms): 99 to 136 s each on 8 vCPUs (AMD EPYC, Intel Xeon).", "r²SCAN+rVV10 points that settle a minimum, and its search for lower states, in the DFT code (85 atoms): 83 s on one H100.", "r²SCAN+rVV10 points that settle a saddle, and its search for lower states, in the DFT code (85 atoms): 121 s on one H100.", "r²SCAN+rVV10 single point of a clean slab, with the search for lower states, in the DFT code (84 atoms): 567 s on 16 vCPUs (AMD EPYC).", "r²SCAN+rVV10 states of a free atom in the DFT code (1 atoms): 199 s on 8 vCPUs (Intel Xeon).", "r²SCAN+rVV10 single points for the adatom's vibrations in the DFT code, 2 runs (85 atoms): 18 to 35 s each on one H100.", "rev-vdW-DF2 relaxation of a clean slab, 2 runs (84 atoms): 36 to 369 s each on 16 vCPUs (AMD EPYC).", "rev-vdW-DF2 single point of a clean slab, with the search for lower states, in the DFT code (84 atoms): 295 s on 16 vCPUs (AMD EPYC).", "rev-vdW-DF2 states of a free atom in the DFT code (1 atoms): 137 s on 8 vCPUs (AMD EPYC 9755).", "rev-vdW-DF2 points that settle a minimum, and its search for lower states, in the DFT code (85 atoms): 57 s on one H100.", "rev-vdW-DF2 points that settle a saddle, and its search for lower states, in the DFT code (85 atoms): 54 s on one H100.", "RPBE relaxation of a clean slab, 2 runs (84 atoms): 22 to 275 s each on 16 vCPUs (AMD EPYC).", "RPBE single point of a clean slab, with the search for lower states, in the DFT code (84 atoms): 259 s on 16 vCPUs (AMD EPYC).", "RPBE states of a free atom in the DFT code (1 atoms): 73 s on 8 vCPUs (AMD EPYC 9755).", "RPBE points that settle a minimum, and its search for lower states, in the DFT code (85 atoms): 43 s on one H100.", "RPBE points that settle a saddle, and its search for lower states, in the DFT code (85 atoms): 65 s on one H100."]}